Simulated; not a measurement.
{"formula": "B6C", "space_group": "R-3m", "property": "lattice thermal conductivity", "of": {"temperature_K": 300}, "method": {"name": "the phonons' Boltzmann equation with three-phonon, four-phonon and isotope scattering but none by electrons, and wave-like tunnelling between branches, on forces from r²SCAN", "program": "The DFT code, phono3py 4.13 and FourPhonon 1.3, with our own scripts for the force constants", "known_error": "In our test of r²SCAN near 300 K on 44 crystals that are bonded in three dimensions, it lay typically 13% above single crystals' measured values and 50% above polycrystals', and one in ten was off by a factor of 2. None of those was a metal or a magnet, or held hydrogen."}, "notes": ["The conductivity is a mean over directions, for the perfect lattice as it is at 0 K, whether or not that survives to this temperature.", "The force constants were fitted to the forces in 86 randomly displaced supercells, without the long-range forces of Born charges, which need a gap.", "In r²SCAN the crystal has no gap, or one of under 0.1 eV. Heat that electrons carry, which is most of a good metal's, is left out, and so is their scattering of phonons. In our test, InAs, InSb and black phosphorus, whose calculated gaps are under 0.1 eV, came within 13% of their measured conductivities. Cu, TiC and θ-TaN came within 15% of the lattice's part in published calculations that have that scattering, but W was 4 times as high. Al was about 2 to 3.5 times as high as published even without it. TiN, HfN, TaC and NbC, which were checked for their high values, were 4 to 9 times as high as published lattice parts.", "The strongest bonds set the cubic forces' share, which says little of a loosely held atom.", "The carriers' medians are weighted by the heat that each mode carries, and that of the free path needn't be the product of the other two. These medians follow whichever modes still carry the heat, so more scattering can raise them.", "Branches are counted from the lowest at each wavevector.", "The phonons' mesh has 729 wavevectors, and a listed mode's share of the heat is that of all its equivalent wavevectors together. The modes nearest Γ also stand for the longer waves that the mesh misses, so their shares, and those of the lowest frequencies, depend on the mesh.", "The grains' walls are taken to scatter every phonon. The values by axis within one grain have the bulk crystal's tunnelling.", "An element's sites are numbered in the order in which the structure lists them.", "The heat capacity and the diffusivity too are the vibrations' alone.", "The supercells' electrons are smeared by 0.2 eV, which weakens any anomaly that comes from the Fermi surface.", "Wavevectors q are in the reciprocal axes of the conventional cell."], "structure": {"cell": {"a": 5.541, "c": 12.218}, "sites": [["B", "18h", 0.1125, 0.8875, 0.3886], ["B", "18h", 0.1601, 0.8399, 0.1409], ["C", "6c", 0, 0, 0.1307]], "relaxed_in": "r²SCAN", "starting_structure": "a calculated one from the Open Quantum Materials Database"}, "values": {"conductivity_W_per_m_K": 130, "conductivity_by_axis_W_per_m_K": {"a": 150, "b": 150, "c": 99}, "isotopically_pure_conductivity_W_per_m_K": 150, "conductivity_in_100_nm_grains_W_per_m_K": 41, "conductivity_by_axis_within_one_100_nm_grain_W_per_m_K": {"a": 47, "b": 47, "c": 30}, "frequency_below_which_heat_is_carried_in_100_nm_grains_cm-1": {"50%": 260, "90%": 476}, "percent_of_heat_by_the_lowest_three_branches_in_100_nm_grains": 70, "lattice_thermal_diffusivity_mm2_per_s": 57, "isochoric_heat_capacity_MJ_per_m3_K": 2.32, "heat_carriers": {"median_free_path_nm": 280, "median_speed_km_per_s": 8.5, "median_lifetime_ps": 29, "percent_of_heat_capacity_that_carries_half_the_heat": 1.1}, "frequency_below_which_heat_is_carried_cm-1": {"50%": 176, "90%": 357}, "percent_of_heat_by_frequency_cm-1": {"0 to 100": 14, "100 to 150": 25, "150 to 200": 15, "200 to 250": 20, "250 to 300": 7, "300 to 350": 8, "350 to 400": 4, "400 to 450": 2, "over 450": 4}, "percent_of_heat_by_branch": {"1": 27, "2": 32, "3": 29, "4": 4, "5": 4, "6": 2, "7 to 42": 4}, "modes_that_carry_the_most_heat": [{"branch": 3, "at": "q = (1/9, 0, 0)", "equivalent_wavevectors": 6, "frequency_cm-1": 121, "speed_km_per_s": 16, "lifetime_ps": 72, "percent_of_heat": 6.6}, {"branch": 2, "at": "q = (1/9, 0, 0)", "equivalent_wavevectors": 6, "frequency_cm-1": 77, "speed_km_per_s": 9.7, "lifetime_ps": 140, "percent_of_heat": 5.3}, {"branch": 1, "at": "q = (1/9, 0, 0)", "equivalent_wavevectors": 6, "frequency_cm-1": 54, "speed_km_per_s": 7.0, "lifetime_ps": 190, "percent_of_heat": 3.6}, {"branch": 2, "at": "q = (0, 1/9, 1/3)", "equivalent_wavevectors": 6, "frequency_cm-1": 115, "speed_km_per_s": 9.2, "lifetime_ps": 81, "percent_of_heat": 2.6}, {"branch": 2, "at": "q = (1/9, 0, 1/3)", "equivalent_wavevectors": 6, "frequency_cm-1": 115, "speed_km_per_s": 9.2, "lifetime_ps": 78, "percent_of_heat": 2.5}, {"branch": 3, "at": "q = (1/9, 1/9, 1/3)", "equivalent_wavevectors": 12, "frequency_cm-1": 220, "speed_km_per_s": 13, "lifetime_ps": 25, "percent_of_heat": 2.5}, {"branch": 3, "at": "q = (1/9, 0, 1/3)", "equivalent_wavevectors": 6, "frequency_cm-1": 152, "speed_km_per_s": 12, "lifetime_ps": 42, "percent_of_heat": 2.5}, {"branch": 3, "at": "q = (0, 0, 1/3)", "equivalent_wavevectors": 2, "frequency_cm-1": 123, "speed_km_per_s": 13, "lifetime_ps": 82, "percent_of_heat": 2.4}], "heat_capacity_weighted_anharmonic_linewidth_percent_of_frequency": 0.17, "cubic_forces_at_classical_thermal_displacements_percent_of_harmonic": 13, "four_phonon_percent_of_heat_carrying_phonons_scattering": 1, "tunnelling_percent_of_conductivity": 0}, "ground_state": {"method": "r²SCAN", "program": "dft", "energy_above_hull_meV_per_atom": 54, "magnetic_order": "none"}, "notes_on_the_results": {"notes": ["The conductivity would be 1% higher without four-phonon scattering, and 1% lower in the relaxation-time approximation.", "Our own correction for the longest sound waves, which phono3py's mesh samples poorly, gives 15% of the conductivity.", "By the fitted force constants, the lowest optical mode at Γ is 439 cm⁻¹, with 80% of its kinetic energy on B (42% on B1 and 38% on B2) and 20% on C; and the lowest mode of the waves that double the cell, at q = (0, 0, 3/2), is 203 cm⁻¹, with 98% of its kinetic energy on B (68% on B1 and 30% on B2).", "A separate calculation of its harmonic spectrum, by frozen waves, found no imaginary mode at its own wavevectors."]}, "run_times": {"this_property": ["Drawing of randomly displaced supercells: 3 s on 4 vCPUs (AMD EPYC).", "r²SCAN single point, 90 runs: from 7 s (42 atoms, 60 k-points) to 50 s (70 atoms, 50 k-points) on 16 vCPUs, summing to 21 min.", "phono3py and FourPhonon, phonon Boltzmann transport with three-phonon scattering and randomly sampled four-phonon processes, after a fit of force constants to given forces (14 atoms, 729 three-phonon q-points): 4.7 min on 16 vCPUs (AMD EPYC).", "Together these used 6.9 vCPU-hours."]}}